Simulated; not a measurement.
{"formula": "Ba2GeSe", "space_group": "Cmcm", "property": "Bader charges", "method": {"name": "r²SCAN+rVV10, with Bader's analysis of the density", "program": "our DFT code", "known_error": "In our tests on over 100 crystals, our DFT code's and VASP's mean charges of an element differed by 0.01 e in the median, and by about 0.3 e at most, in perchlorates, where our DFT code's match a calculation with all the electrons."}, "notes": ["Sites are numbered by element in the order of the structure's list, and are given only where an element's atoms differ by 0.05 e or more.", "A Bader charge is not an oxidation state: in a salt it's usually smaller, and in an alloy it also counts how the atoms share the space.", "Our own script averages the atoms' charges, and gives any maximum of the density on a bond between two like atoms of a non-metal or metalloid to those atoms.", "Electrons between the atoms, as in an electride, count as an atom's unless the density has a maximum there."], "structure": {"cell": {"a": 4.896, "b": 25.696, "c": 4.441}, "sites": [["Ba", "4c", 0, 0.0627, 0.25], ["Ba", "4c", 0, 0.3156, 0.25], ["Ge", "4c", 0, 0.4698, 0.25], ["Se", "4c", 0, 0.1892, 0.25]], "relaxed_in": "r²SCAN+rVV10", "starting_structure": "a calculated one from the Alexandria database"}, "values": {"mean_charges_e": {"Ba": 1.3, "Ge": -1.14, "Se": -1.45}, "charges_of_unlike_sites_e": {"Ba1": 1.19, "Ba2": 1.4}, "mean_basin_volumes_Å3": {"Ba": 30.1, "Ge": 36.5, "Se": 43.0}}, "ground_state": {"method": "r²SCAN+rVV10", "program": "our DFT code", "energy_above_hull_meV_per_atom": 39, "magnetic_order": "none"}, "run_times": {"this_property": ["Our DFT code, r²SCAN+rVV10 single point with Bader charges (8 atoms, 320 k-points): 14 s on 16 vCPUs (AMD EPYC)."]}}